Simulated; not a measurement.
{"formula": "ZnInGaO4", "space_group": "R3m", "property": "point defect", "of": {"defect": "Bi on Zn's site"}, "method": {"name": "r²SCAN supercell at one k-point, searched from several starting structures in PBEsol, corrected for its size, and set against HSE06's band edges, with the energies of the states that are stable or nearly so from a larger supercell of 175 atoms", "program": "VASP 6.6.1, with our DFT code for the band edges and the permittivity, and pydefect 0.10.1 for the correction", "known_error": "This sort of defect wasn't checked systematically, but donors' levels deeper than 0.1 eV were 0.4 eV from measured ones on average, and anion vacancies' 0.6 eV; formation energies were 0.5 eV off for Schottky and Frenkel pairs, nearly all in halides, and a like calculation of neutral oxygen vacancies was 0.8 eV off; those tests had no larger supercell."}, "notes": ["Charges from +3 to +1 were calculated, in a supercell of 63 atoms whose images lie 9.9 Å apart. There, at one mean-value k-point, away from Γ, VASP relaxed twelve defect structures with PBEsol, and then, with r²SCAN, the best at each charge that the defect held. A relaxation stops, often at its first step in the second functional, once it is predicted to gain under 4 meV more in the first or 8 meV in the second, and that gain is counted. One that runs out of steps may have up to 50 meV left. The size correction (after Kumagai and Oba) uses a static permittivity of 9.4 to 13.0 by axis.", "The remaining notes are on the crystal's structure and ground state.", "The gap of an oxide of Zn, Cd, In or tetravalent Sn in r²SCAN is often half the real one."], "structure": {"cell": {"a": 3.311, "c": 25.764}, "sites": [["Zn", "3a", 0, 0, 0], ["In", "3a", 0, 0, 0.2157], ["Ga", "3a", 0, 0, 0.4316], ["O", "3a", 0, 0, 0.0977], ["O", "3a", 0, 0, 0.3553], ["O", "3a", 0, 0, 0.5074], ["O", "3a", 0, 0, 0.9235]], "relaxed_in": "r²SCAN", "starting_structure": "a calculated one from the Materials Project"}, "values": {"host_band_gap_eV": 3.01, "stable_charges": [3, 2, 1, 0], "further_charges_may_be_stable": true, "transition_levels": [{"charges": "+3/+2", "above_valence_band_eV": 0.65, "below_conduction_band_eV": 2.36}, {"charges": "+2/+1", "above_valence_band_eV": 1.14, "below_conduction_band_eV": 1.87}, {"charges": "+1/0", "above_valence_band_eV": 2.98, "below_conduction_band_eV": 0.03, "kind": "shallow donor"}], "formation_energy_with_fermi_level_at_valence_band_top_eV": {"+3": -3.19, "+2": -2.55, "+1": -1.41, "0": 1.57}, "formation_energy_with_fermi_level_in_mid_gap_eV": 0.09, "growth_for_these_energies": {"favours_the_defect": "most", "chemical_potentials_from_elements_at_0_K_eV": {"Bi": 0.0, "Zn": -1.13}, "in_equilibrium_with": ["the phases into which the crystal would decompose, in its place", "elemental Bi", "solid ZnO from the Materials Project", "solid Bi₂O₃ from the Materials Project"]}, "unpaired_electrons": {"+3": 0, "+2": 1, "+1": 0}, "capture_of_a_carrier": {"charge_before": 2, "captures": "electron", "zero_phonon_line_eV": 1.87, "relaxation_energy_eV": 0.69, "mean_phonon_energy_meV": 65, "huang_rhys_factor": 10.6, "classical_barrier_to_nonradiative_capture_eV": 0.5, "emission_peak_if_radiative_eV": 1.18, "emission_width_at_300_K_eV": 0.54}}, "ground_state": {"method": "r²SCAN", "program": "our DFT code", "energy_above_hull_meV_per_atom": 22, "magnetic_order": "none"}, "notes_on_the_results": {"notes": ["Aligned by the mean electrostatic potential, HSE06's valence-band top lies 0.96 eV below r²SCAN's, and its conduction-band bottom 0.29 eV above r²SCAN's, whose gap is 1.76 eV with the supercell's settings. Unless it is said below, a deep level stays put while those edges move, so its depth changes by that edge's shift.", "With r²SCAN, VASP also relaxed the states that are stable or nearly so in a larger supercell, of 175 atoms whose images lie 12.8 Å apart, and corrected them likewise. That changed their energies by −0.20 eV at +3, −0.11 eV at +2 and −0.09 eV at +1. The results include those changes, while the structures, the relaxation that follows a capture and any other state's energy are the first cell's. Counting from the valence-band top, the first cell alone gave (+3/+2) at 0.55 eV; (+2/+1) at 1.11 eV; (+1/0) shallow, about 0.029 eV from the conduction-band bottom by a hydrogen-like model.", "The level (+1/0) is shallow: no supercell had that charge, and a hydrogen-like model with a calculated band mass of 0.23 free-electron masses binds it by roughly 0.029 eV.", "At a charge of +3, it has 5 O at 2.03 to 2.28 Å, where Zn had 4 O at 1.99 Å. At a charge of +2, with one unpaired electron and 82% of the atoms' spin on four O and one Bi, it has 5 O at 2.12 to 2.38 Å, where Zn had 5 O at 1.97 to 2.52 Å. At a charge of +1, it has 5 O at 2.20 to 2.44 Å, where Zn had 5 O at 1.97 to 2.52 Å.", "These energies put the crystal 22 meV per atom above its competing phases of other formulas, which is within the functional's error, so it is taken as level with them, which narrows the chemical potentials' range or fixes them.", "At a charge of +2 the defect can capture an electron from the conduction-band bottom, which frees 1.87 eV. The atoms then move, by 1.4 amu^½ Å in mass-weighted distance, and give 0.69 eV to phonons, so the emission peaks at 1.18 eV. Of that relaxation, 0.29 eV is the correction for the cell's size, mostly for the ions' polarisation beyond it. The motion and its forces are only those within the cell. By the forces that set off that motion, the phonons' mean energy is 65 meV, and so the Huang–Rhys factor is 11. That makes the band 0.50 eV wide at half its height in the cold, and 0.54 eV at 300 K. The two states' parabolas cross 0.50 eV up, which is the classical barrier to capture without light. Any error in HSE06's gap passes into these energies. Stiff modes rule the phonons' mean energy, so the Huang–Rhys factor is a lower bound. In our tests in GaN, this method's emission peaks were 0.15 to 0.9 eV too low.", "Spin–orbit coupling is left out, and could move a level in the 6p shell of Bi by half an eV or more, though hardly one in its 6s shell. No run was made at a charge of 0, so a deeper state there isn't ruled out. No run was made at a negative charge, since the search stops where PBEsol shows no level of the defect's own for more electrons, so such a state isn't ruled out. No search was made for a distortion that traps its electron on the host's atoms, and one so light is taken to stay free.", "O₂ is taken as no richer than at 1000 K and 1 bar, and all else is at 0 K. With the Fermi level less than 1.41 eV above the valence-band top its energy is below zero, so it would form until it had pushed the Fermi level back.", "The size correction reaches 2.7 eV in the first supercell, so the energy at a charge of +3 is less sure. The level (+3/+2) lies inside r²SCAN's own valence band, and would leave the gap if it moved with that edge to HSE06's. Only the nearest neighbours are listed, so longer bonds may be left out. HSE06 often makes so wide a gap too narrow, by a few tenths of an eV or, in the widest, by over 2 eV, so levels may lie further from one edge or both than is given, and one just inside the true gap may be missed. The edges' error also passes into the formation energies of charged states, and of those with a shallow or localised carrier.", "The functionals r²SCAN, HSE06 and DD-RSH-CAM agree that this defect can turn positive (a donor level), and that it is stable at a charge of +3, +2, +1 and 0. A level counts here however deep it is, and needn't dope the crystal. Further charges may be stable in each. Of the levels that can be compared, (+3/+2) differs most: r²SCAN, HSE06 and DD-RSH-CAM put it 22%, 22% and 38% of the way up their gaps, and differ by 16% of the gap. These results aren't independent: each hybrid starts from r²SCAN's structures and spins and tries no other charge, and r²SCAN takes HSE06's band edges.", "Across a series of dopants on Zn's site in this crystal, r²SCAN, HSE06 and DD-RSH-CAM mostly agree on the trend of the levels that all three give as values. Among 15 dopants, 74 pairs of those levels have the same charges and lie at least 5% of the gap apart in some functional, and all three put 62 of these pairs in the same order. That leaves out any level that one of them doesn't settle, on which they may agree less. On whether a dopant can turn positive, negative, both or neither anywhere in the gap, they agree for 13 of the 15 whose stable charges all three give."]}, "run_times": {"this_property": ["Our DFT code, r²SCAN single point (7 atoms, 121 k-points): 4 s on 4 vCPUs (AMD EPYC).", "Our DFT code, HSE06 single point with band energies (7 atoms, 121 k-points, bands at 3 k-points): 31 s on 16 vCPUs (AMD EPYC).", "Our DFT code, r²SCAN single point with band energies (7 atoms, 432 k-points, bands at 4 k-points): 5 s on 4 vCPUs (AMD EPYC).", "Our DFT code, r²SCAN DFPT Γ-point phonons, permittivity and Born charges with their ground state (7 atoms, 256 k-points, further k-points of its own for the field's response): 15 s on 16 vCPUs (AMD EPYC).", "pydefect, finite-size charge corrections, 20 runs: 2 to 3 s each on 4 vCPUs (AMD EPYC), summing to 45 s.", "Its runs, timed or not, include those on the perfect crystal, and any on an element, but not those behind its hull of competing phases."]}}